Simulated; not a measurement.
{"formula": "TlCuUTe3", "space_group": "Cmcm", "property": "electric field gradients and quadrupole couplings", "method": {"name": "r²SCAN+rVV10", "program": "dft", "known_error": "In our tests on 74 crystals, none a known magnet or with a U, 83 quadrupole couplings lay typically 10% from the measured ones, but small ones can be far off, and in four salts with nearly degenerate d orbitals Fe's Mössbauer splittings were mostly 1.6 to 3 times too large."}, "notes": ["The gradients are for atoms at rest. Vzz is the tensor's principal value of largest size. A coupling is the size of eQVzz/h, for the isotope's tabulated quadrupole moment Q (Stone, IAEA, INDC(NDS)-0833, 2021). A site's number counts its element's sites in the structure's order.", "Spin–orbit coupling is left out, which can move the gradients at and beside Tl, U and Te. In our tests it moved some heavy elements' by next to nothing, and Bi's in Bi₂Se₃ by over half.", "We haven't compared a gradient at Tl with measurement, so the known error doesn't cover it.", "The gradients are those of the magnetic state, whose order, uneven filling of the orbitals or slight distortion can give a site a gradient or an asymmetry that the structure's symmetry forbids. Where it makes a site's atoms differ, the largest is given. An NQR line leaves out the hyperfine field of that order, which would split it.", "The remaining notes are on the crystal's structure and ground state.", "A partly filled 5f shell has several states in r²SCAN, and a calculation can end in one that is up to 0.1 eV per atom above the lowest, with another gap and another ranking of the magnetic orders.", "The ground state's moments on uranium are the spins alone, without the orbital moments that spin–orbit coupling brings. The real moments on uranium, and their order, may be quite different, or they may vanish.", "With spin–orbit coupling a gap in r²SCAN+rVV10 is usually too narrow, so it needn't be nearer the real one than the gap without.", "r²SCAN+rVV10 can choose the wrong magnetic order, or give one to a crystal that really has none."], "caution": "The crystal's structure or ground state is in some doubt; see the notes after the results.", "values": {"sites": {"Tl": {"Vzz_1e21_V_per_m2": -4.03, "asymmetry": 0.49}, "Cu": {"Vzz_1e21_V_per_m2": -0.5, "asymmetry": 0.17, "Vzz_axis": "along a", "isotope": "63Cu", "quadrupole_coupling_size_MHz": 2.69, "highest_NQR_line_MHz": 1.35}, "U": {"Vzz_1e21_V_per_m2": null}, "Te1": {"Vzz_1e21_V_per_m2": -16.5, "asymmetry": 0.76}, "Te2": {"Vzz_1e21_V_per_m2": 14.1, "asymmetry": 0.09}}}, "structure": {"cell": {"a": 4.274, "b": 15.235, "c": 11.324}, "sites": [["Tl", "4c", 0, 0.2485, 0.25], ["Cu", "4c", 0, 0.5337, 0.25], ["U", "4a", 0, 0, 0], ["Te", "4c", 0, 0.93, 0.25], ["Te", "8f", 0, 0.3637, 0.5655]], "relaxed_in": "r²SCAN+rVV10", "starting_structure": "a calculated one from the Open Quantum Materials Database"}, "ground_state": {"method": "r²SCAN+rVV10", "program": "dft", "energy_above_hull_meV_per_atom": 0, "magnetic_order": "ferromagnetic", "kind_of_order_is_decided_in_this_method": false}, "notes_on_the_results": {"notes": ["In 10²¹ V/m², Vzz comes out as +9.13 (asymmetry 0.12) at U. That isn't given as a value, since the f shell may be partly filled, and this calculation can't be relied on for which of its orbitals are filled.", "By Löwdin's projections, Cu's d orbitals hold 9.78 electrons, and dxy + dx²−y² − (dxz + dyz)/2 − dz² is −0.03, with z along the axis of Vzz. These counts move charge from anions to cations, so they compare only between sites with like neighbours, and to about 0.03 electron. A positive imbalance makes Vzz more positive, but uneven p orbitals, which aren't counted, often outweigh it.", "The remaining notes are on the crystal's structure and ground state.", "The magnetic order is undecided, since the states that were compared may fill their orbitals differently.", "In r²SCAN+rVV10, a gap as narrow as this crystal's is often half the real one, or less."]}, "run_times": {"this_property": ["r²SCAN+rVV10 single point with electric field gradients (12 atoms, 144 k-points, spin-polarised): 8.4 min on 16 vCPUs (Intel Xeon).", "r²SCAN+rVV10 single point (12 atoms, 144 k-points, spin-polarised): 6.7 min on 16 vCPUs (Intel Xeon).", "Together these used 4.0 vCPU-hours."]}}